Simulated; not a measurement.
{"formula": "Rb6OCl3", "space_group": "R-3c", "property": "relaxed structure and formation energy", "method": {"name": "r²SCAN+rVV10", "program": "dft"}, "notes": ["A learned potential took the relaxation's first steps, and DFT finished it. No distortion of lower symmetry was looked for, except any that an order of spins or orbitals brings, so the crystal may be unstable against one.", "The formation energy is relative to bcc Rb, O₂ molecules and Cl₂ molecules.", "Our list of phases has no other structure of this formula, so none was compared.", "r²SCAN+rVV10 can choose the wrong magnetic order, or give one to a crystal that really has none."], "caution": "Some of these results are doubtful; see the notes after them.", "values": {"formation_energy_eV_per_atom": -1.698, "energy_above_hull_meV_per_atom": 18, "cohesive_energy_eV_per_atom": 2.87, "band_gap_eV": 0.64, "gap_is_direct": false, "least_direct_gap_eV": 0.85, "density_g_per_cm3": 2.99, "volume_Å3_per_atom": 35.3, "magnetic_order": "antiferromagnetic", "kind_of_order_is_decided_in_this_method": true, "net_moment_μB_per_formula_unit": 0.0, "dimensions_of_bonding": 3, "is_polar": false, "nearest_neighbours_Å": {"Rb–O": 2.69, "Rb–Cl": 3.34}, "neighbours": {"Rb": "1 O at 2.69 Å and 4 Cl at 3.34 to 3.50 Å [distorted RbOCl₄ square pyramid]", "O": "6 Rb at 2.69 Å", "Cl": "8 Rb at 3.34 to 3.50 Å"}, "shortest_distances_of_other_pairs_Å": {"Rb–Rb": 3.79}, "lowest_mixture_of_other_formulas": [{"formula": "Rb6OCl4", "space_group": "R-3c", "share_of_atoms": 0.825, "formation_energy_eV_per_atom": -1.976, "structure_is_from": "the Materials Project"}, {"formula": "Rb9O2", "space_group": "P2_1/m", "share_of_atoms": 0.138, "formation_energy_eV_per_atom": -0.624, "structure_is_from": "the Materials Project"}, {"formula": "Rb", "share_of_atoms": 0.037}], "energy_above_that_mixture_meV_per_atom": 18}, "structure": {"cell": {"a": 12.539, "c": 15.554}, "sites": [["Rb", "36f", 0.0301, 0.1877, 0.3996], ["O", "6b", 0, 0, 0], ["Cl", "18e", 0.3795, 0, 0.25]], "relaxed_in": "r²SCAN+rVV10", "before_relaxation": {"source": "a calculated one from the Alexandria database", "space_group": "R-3c", "cell": {"a": 13.015, "c": 15.868}, "sites": [["Rb", "36f", 0.0321, 0.1865, 0.4012], ["O", "6b", 0, 0, 0], ["Cl", "18e", 0.3775, 0, 0.25]]}}, "notes_on_the_results": {"notes": ["The hull is built from a list of measured and predicted phases of these elements, in the same method. Most of those were relaxed by a learned potential and then loosely by DFT, which in a few left the potential's cell as it was. Unlike the crystal, the competing phases and elements weren't searched for opposed orders of spins that no one atom holds, which could lower some of them.", "The relaxed crystal is itself among the listed phases, one from Alexandria.", "Each spin is spread over several atoms or lies between them. The spin density's absolute value adds up to 0.89 μB per formula unit, and the moments within atomic spheres, without their signs, to 0.06. The state that counts as parallel spins has a net moment of 0.99 μB per formula unit.", "In rougher runs, whose k-points may differ, another magnetic order lies only 1.3 meV per Rb above the one that is given, and has a gap in r²SCAN+rVV10 that is about 0.4 eV narrower.", "The band gap is indirect, from the zone-boundary point k = (0, 0, 1.5) to the zone-boundary point k = (0.5, 0, 0.5). The least direct gap lies at the zone-boundary point k = (0.5, 0, 0.5). Here k is in the reciprocal axes of the conventional cell."], "on_the_method": {"known_error": "On compounds with a large volume per atom in our tests, it missed measured formation enthalpies by 0.06 eV per atom and volumes by 1.7% on average. Its competing phases and elements may have used any of our builds. Put on one zero, their energies agreed within 0.13 meV per atom in nine of ten, but about one magnetic run in fifty ended in another state."}}, "run_times": {"relaxation_and_ground_state": ["The learned potential PET-MAD, first guess at the structure, which DFT may not use (20 atoms): 11 s on 4 vCPUs (Intel Xeon).", "r²SCAN+rVV10 single point, 9 runs (20 atoms): from 5 s (54 k-points, light settings) to 35 s (54 k-points, spin-polarised, light settings) on 16 vCPUs, summing to 1.9 min.", "r²SCAN+rVV10 relaxation, 5 runs (20 atoms): from 14 s (54 k-points, 5 steps) to 19 s (54 k-points, spin-polarised, 5 steps) on 16 vCPUs (AMD EPYC), summing to 82 s.", "r²SCAN+rVV10 single point, 15 runs (spin-polarised): from 21 s (20 atoms, 3×3×3 k-mesh, light settings) to 5.5 min (40 atoms, 16 k-points, light settings) on 4 vCPUs (Intel Xeon), summing to 34 min.", "r²SCAN+rVV10 single point, 3 runs (40 atoms, spin-polarised): from 2.3 min to 3.6 min (both of those: 64 k-points) on 16 vCPUs (Intel Xeon), summing to 9.3 min.", "r²SCAN+rVV10 relaxation (20 atoms, 128 k-points, spin-polarised, 2 steps): 45 s on 16 vCPUs (Intel Xeon).", "r²SCAN+rVV10 single point with band energies (20 atoms, 128 k-points, bands at 42 k-points, spin-polarised): 2.5 min on 16 vCPUs (Intel Xeon).", "r²SCAN+rVV10 single point with band energies (20 atoms, 128 k-points, bands at 21 k-points, spin-polarised): 2.0 min on 4 vCPUs (Intel Xeon).", "Together these used 6.6 vCPU-hours."]}}